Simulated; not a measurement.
{"formula": "LaSn2S4", "space_group": "Cmcm", "property": "Mössbauer parameters", "of": {"nucleus": "119Sn"}, "method": {"name": "r²SCAN+rVV10", "program": "dft", "known_error": "In our tests its isomer shifts missed 27 measured ones by 0.12 mm/s on average, and its splittings were typically a quarter off, and too large for tin(II)."}, "notes": ["The parameters are for atoms at rest. Velocities are for the γ ray of 23.87 keV. The splitting has the sign of eQVzz, for the excited level's tabulated quadrupole moment Q of −132 mb (Stone, IAEA, INDC(NDS)-0833, 2021).", "The isomer shift is against CaSnO₃ or SnO₂, from the density at the nucleus by a straight line that is fitted to the measured shifts of 27 sites. How well it ranks similar crystals hasn't been tested.", "Spin–orbit coupling is left out, which can move the gradients at and beside Sn. In our tests it moved some heavy elements' by next to nothing, and Bi's in Bi₂Se₃ by over half."], "structure": {"cell": {"a": 3.976, "b": 12.841, "c": 13.305}, "sites": [["La", "4c", 0, 0.1134, 0.25], ["Sn", "8f", 0, 0.3686, 0.0644], ["S", "4a", 0, 0, 0], ["S", "4c", 0, 0.4544, 0.25], ["S", "8f", 0, 0.2767, 0.6216]], "relaxed_in": "r²SCAN+rVV10", "starting_structure": "a calculated one from the Alexandria database"}, "values": {"sites": {"Sn": {"isomer_shift_mm_per_s": 3.27, "quadrupole_splitting_mm_per_s": 0.39, "Vzz_1e21_V_per_m2": -4.57, "asymmetry": 0.42, "Vzz_axis": "towards a neighbouring S"}}}, "ground_state": {"method": "r²SCAN+rVV10", "program": "dft", "energy_above_hull_meV_per_atom": 126, "magnetic_order": "none"}, "notes_on_the_results": {"notes": ["By Löwdin's projections, Sn's valence shell holds 1.71 s and 1.73 p electrons, of which the p orbital along the axis of Vzz holds 0.60 electrons, and the two across it 0.56 each on average. These counts move charge from anions to cations, so they compare only between sites with like neighbours, and to about 0.03 electron. In our tests an imbalance of under 0.2 electron followed the gradient poorly. In a few test crystals an s electron was worth about +3.6 mm/s of shift, and a p electron −0.4."]}, "run_times": {"this_property": ["r²SCAN+rVV10 single point with electric field gradients, 2 runs (14 atoms): 13 s (324 k-points) and 15 s (576 k-points) on 16 vCPUs (AMD EPYC).", "r²SCAN+rVV10 single point (14 atoms, 324 k-points): 26 s on 16 vCPUs (AMD EPYC).", "Together these used 14 vCPU-minutes."]}}